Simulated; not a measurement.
{"formula": "CaAmV2O8", "space_group": "I-4m2", "property": "magnetic ground state among collinear orders", "method": {"name": "r²SCAN", "program": "dft", "known_error": "On compounds of Ce, Yb and the actinides in our tests, it told rightly whether a magnet has a net moment or is an antiferromagnet in 29 of 41, and gave moments to 30 of 43 that have no magnetic order."}, "notes": ["The moments are spins alone, and a site's is that within a sphere whose radius is about 0.4 of its atom's shortest bond.", "The values with spin–orbit coupling rest on a further run, with no atom moved and the spins started along c. All the others leave it out.", "Nearly all the compounds of Am from which the hull is built are copies of like elements' compounds, so a missing competing phase is likelier than usual.", "A partly filled 5f shell has several states in r²SCAN, and a calculation can end in one that is up to 0.1 eV per atom above the lowest, with another gap and another ranking of the magnetic orders. In our tests against measurement, r²SCAN bound trivalent americium too weakly, by about 0.8 eV for each Am atom, and tetravalent by 0.4. So it can make americium divalent where it really isn't.", "The moments on americium are the spins alone, without the orbital moment, which opposes the spin and is usually as large or larger. The real moments on americium, and their order, may be quite different, or they may vanish.", "r²SCAN puts the filled 5f levels of americium too high and the empty ones too low, so the real gap may be much wider than r²SCAN's, as it was by 1.5 to 2 eV in our tests of three dioxides."], "caution": "Some of these results are doubtful; see the notes after them.", "values": {"magnetic_order": "ferromagnetic", "kind_of_order_is_decided_in_this_method": true, "net_moment_μB_per_formula_unit": 5.0, "magnetisation_T": 0.36, "site_moments_μB": {"Am": 4.67}, "with_spin_orbit": {"sizes_of_spin_moments_μB": {"Am": 4.47}, "net_spin_moment_μB_per_formula_unit": 4.83}, "without_it_on_the_same_k_points": {"sizes_of_spin_moments_μB": {"Am": 4.67}, "net_spin_moment_μB_per_formula_unit": 5.0}, "list_of_orders": [{"order": "parallel spins", "energy_meV_per_magnetic_atom": 0}, {"order": "spins opposed in half of the Am–Am pairs at 5.97 Å, all at 6.30 Å and half at 7.18 Å", "energy_meV_per_magnetic_atom": 1.2}, {"order": "spins opposed in half of the Am–Am pairs at 5.97 Å, all at 6.30 Å and all at 7.18 Å", "energy_meV_per_magnetic_atom": 1.6}, {"order": "spins opposed in half of the Am–Am pairs at 5.97 Å, none at 6.30 Å and all at 7.18 Å", "energy_meV_per_magnetic_atom": 2.4}, {"order": "spins opposed in all of the Am–Am pairs at 5.97 Å, none at 6.30 Å and none at 7.18 Å", "energy_meV_per_magnetic_atom": 2.6}]}, "structure": {"cell": {"a": 7.177, "c": 6.299}, "sites": [["Ca", "2a", 0, 0, 0], ["Am", "2c", 0, 0.5, 0.25], ["V", "2b", 0, 0, 0.5], ["V", "2d", 0, 0.5, 0.75], ["O", "8i", 0.1871, 0, 0.6682], ["O", "8i", 0.3213, 0, 0.0716]], "relaxed_in": "r²SCAN", "starting_structure": "a guess, made by putting other elements into another crystal's structure, with its cell estimated from like compounds, by learned potentials and a fit to DFT's volumes"}, "ground_state": {"method": "r²SCAN", "program": "dft", "energy_above_hull_meV_per_atom": 8}, "notes_on_the_results": {"notes": ["By their coarse meshes of k-points, the list's energies can be several meV off.", "This is the lowest state found from five collinear starts. The list's distances and energies, per Am, are from rougher runs with fewer k-points, on the structure relaxed from parallel spins. With the full k-points, and relaxed only where that promised a gain, the best other state lies 1.2 meV per Am higher."]}}